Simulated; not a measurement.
{"formula": "Sr2ZnMoO6", "space_group": "Fm-3m", "property": "elastic stiffness", "method": {"name": "r²SCAN, from the stresses under strains of about 1% with the atoms relaxed, at 0 K", "program": "dft", "known_error": "In our tests of r²SCAN on semiconductors and insulators without moments, the bulk modulus was typically 6% from the measured one (167 crystals), and the shear modulus 4%, mostly too high (57)."}, "notes": ["The constants are the independent ones, in Voigt's notation.", "The first three moduli are a polycrystal's, as Hill's means of Reuss's and Voigt's bounds, and they give the sound speeds and the Debye temperature. The hydrostatic bulk modulus is a single crystal's, in the limit of zero pressure. The minimum conductivity is Cahill's estimate of what vibrations alone would carry in the same solid fully disordered, at high temperature, and isn't the crystal's.", "An elastically stable crystal can still have unstable vibrations.", "The remaining notes are on the crystal's structure and ground state.", "A real form can lie above another if it is made at high pressure or temperature. DFT can also misrank two forms, as r²SCAN puts rutile above anatase, and hcp Co above bcc.", "The gap in r²SCAN is typically 20 to 30% too narrow, by our tests."], "structure": {"cell": {"a": 7.927}, "sites": [["Sr", "8c", 0.25, 0.25, 0.25], ["Zn", "4a", 0, 0, 0], ["Mo", "4b", 0.5, 0.5, 0.5], ["O", "24e", 0.2594, 0, 0]], "relaxed_in": "r²SCAN", "starting_structure": "a calculated one from the Materials Project"}, "values": {"bulk_modulus_GPa": 152, "shear_modulus_GPa": 72.6, "young_modulus_GPa": 188, "poisson_ratio": 0.29, "elastically_stable": true, "elastic_constants_GPa": {"C11": 234, "C12": 111, "C44": 81.1}, "density_g_per_cm3": 5.77, "hydrostatic_bulk_modulus_GPa": 152, "bulk_modulus_bounds_GPa": [152, 152], "shear_modulus_bounds_GPa": [72.0, 73.3], "universal_anisotropy_index": 0.09, "bulk_over_shear_modulus": 2.09, "young_moduli_along_x_y_z_GPa": [163, 163, 163], "linear_compressibilities_along_x_y_z_per_TPa": [2.2, 2.2, 2.2], "longitudinal_sound_speed_km_per_s": 6.56, "transverse_sound_speed_km_per_s": 3.55, "mean_sound_speed_km_per_s": 3.96, "debye_temperature_K": 509, "minimum_lattice_thermal_conductivity_W_per_m_K": 1.4}, "ground_state": {"method": "r²SCAN", "program": "dft", "energy_above_hull_meV_per_atom": 13, "magnetic_order": "none"}, "notes_on_the_results": {"notes": ["The remaining notes are on the crystal's structure and ground state.", "Another structure of this formula, a measured one (COD 1563082) in space group I4/m, lies 11 meV per atom below the crystal."]}, "run_times": {"this_property": ["r²SCAN relaxation in a fixed cell for the elastic constants, 2 runs (10 atoms, 5×5×5 k-mesh, 4 steps): 16 s each on 4 vCPUs (AMD EPYC)."]}}